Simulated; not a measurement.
{"step": "SiF3CH3* → CH3* + SiF3*", "face": "TaSi₂(10-12)", "about": "Part of a network of reactions for the thermal atomic layer deposition of TaSi2 on itself. The slab was cut from the crystal at rev-vdW-DF2's lattice (a = 4.800, c = 6.586 Å), and is 7.6 Å thick, with its lowest 52% of atoms held and Si outermost. In rev-vdW-DF2 it had the lowest surface energy of 24 endings of 6 low-index faces that aren't polar, each in its smallest cell, at chemical potentials midway between those of the film's equilibria with its two neighbouring solids. In rev-vdW-DF2's tests of this slab with Cl, CO and an adatom, a finer k-mesh than the energies' moved an energy of adsorption by up to 0.009 eV (0.6%), a wider cell (where the site was the same) by 0.01 eV (0.7%), and more held layers by 0.06 eV (3.8%), where the percentages are of those energies' mean size.", "method": "Plane-wave PAW DFT in our DFT code. rev-vdW-DF2 made the structures and vibrations, from starts that learned potentials proposed, and r²SCAN+rVV10, optB88-vdW and RPBE are single points on those structures. optB88-vdW is close kin to rev-vdW-DF2, so their agreement shows little, and RPBE has no dispersion, so it binds large fragments too weakly. A star marks what is adsorbed. Each fragment is alone in its cell on a clean face, where a film that grows is crowded and rough. Energies are electronic, with no zero-point energy unless they say so. The slab is Ta27Si60, with its lowest 45 atoms held, in a cell of 1.53 nm² by 25 Å, with a dipole correction. Its k-mesh is 2×2 shifted for structures and 3×3 shifted for energies, which are extrapolated from a Gaussian smearing of 0.2 eV. Each energy had a search for lower electronic states. rev-vdW-DF2's also tested for a magnet, and the other methods have spin only where it found one. Wavenumbers are with the slab held still, so by the reduced mass the stretch of a bond to one of its atoms is too low, by up to about half where that atom is much the lighter. Reactants and products are each at their lowest found, and apart, from runs that aren't among those timed here. For a metal complex that any cycle doses, a whole silane, H2, O2, O3 and N2O, that is only among the forms in which it lands from the gas. Free molecules and solids were relaxed in rev-vdW-DF2 too, in cells and meshes of their own, and each method has one cutoff for them and the slab. Atoms count as bonded within 1.22 times the sum of their covalent radii plus 0.1 Å, and hollows of different stacking aren't told apart.", "search": "The learned potential PET-MAD began 18 scans and 40 guesses with the bonds half made, and refined the lowest, which it also tried at 24 other places. Another learned potential climbed from 32 copies of the lowest tops. DFT tried 3 of the lowest paths, and a lower one may exist. Moves between sites and conformers are taken to be faster than the step. One calculator jumped between all these structures, which is the likely cause of any warning on its trajectory's energy.", "known_errors": ["Against 15 barriers of small molecules on Ru, Rh, Ir and NiAl, derived from measurements (three are those of functionals that match molecular beams, one of them RPBE), the mean absolute error was 0.41 eV (46% of the mean size) in rev-vdW-DF2, 0.50 (55%) in r²SCAN+rVV10, 0.35 (39%) in optB88-vdW and 0.16 (18%) in RPBE. On average rev-vdW-DF2 put the 7 from the gas 0.56 eV (77%) too low, the 5 splittings on the surface 0.29 eV (31%) too low and the 3 recombinations 0.28 eV (22%) too high. In rev-vdW-DF2, 29 differences between them of over 0.2 eV (0.87 on average) were 58% off, and 86% had the right sign. So rev-vdW-DF2 missed our pass mark (0.2 eV and 25%, with differences under 50% off and 85% right in sign). RPBE met it. Trends between faces are barely tested. No measured case had a halogen, a precursor or a large ligand, or was on Mo or a silicide.", "A random 162 steps were searched again on PET-MAD alone, about three times as hard and from another seed. In rev-vdW-DF2 its top was over 0.1 eV lower (about 14% of a typical barrier) in 24, and that much higher in 11. Only 10 of the lower ones were converged saddles that lead to the products, and those were at most 0.5 eV lower.", "As a test of the program alone, VASP made r²SCAN+rVV10 single points on the same structures for 1099 steps of smaller fragments without spin. Its barriers differed from our DFT code's by a mean 0.004 eV (0.6% of their mean size), and by at most 0.03."], "outcome": "The top is a saddle that was converged on DFT's forces, with a negative curvature along its mode. DFT relaxations from its two sides gave the structures before and after it. Those could stop at 0.05 eV/Å, so either may be a shelf and no true minimum.", "top_above_the_reactants_eV": {"rev-vdW-DF2": 1.64, "r²SCAN+rVV10": 1.63, "optB88-vdW": 1.76, "RPBE": 2.14, "range": "0.51 eV, 28% of their mean size (0.13 eV without RPBE)"}, "top_above_the_free_molecule_eV": {"rev-vdW-DF2": 1.33, "r²SCAN+rVV10": 1.29, "optB88-vdW": 1.36, "RPBE": 2.22, "range": "0.93 eV, 60% of their mean size (0.07 eV without RPBE)", "signs": "agree"}, "reaction_energy_eV": {"rev-vdW-DF2": -0.26, "r²SCAN+rVV10": -0.34, "optB88-vdW": -0.15, "RPBE": 0.15, "range": "0.49 eV, 218% of their mean size (0.19 eV without RPBE)", "signs": "differ, but only by RPBE's"}, "rates": {"about": "By transition-state theory, at kT/h over the highest in free energy of the top and the two sides, with no tunnelling, diffusion or count of equivalent paths. Where two fragments meet, a constant is per site, and is to be multiplied by both coverages. The adsorbate's atoms vibrate harmonically on a rigid slab, with imaginary modes and those under 50 cm⁻¹ raised to that, which understates the entropy of what is loosely bound.", "°C": [200, 300, 400], "forward": {"rev-vdW-DF2_zero_point_change_to_the_top_eV": -0.04, "rev-vdW-DF2_prefactor_over_the_top_at_300_°C_per_s": "9.6e+10", "log10_rate_constant_per_s": {"rev-vdW-DF2": [-6.1, -3.2, -1.1], "r²SCAN+rVV10": [-6.0, -3.0, -1.0], "optB88-vdW": [-7.4, -4.2, -1.9], "RPBE": [-11.4, -7.5, -4.7], "range": [5.4, 4.5, 3.7], "range_without_RPBE": [1.4, 1.2, 0.9]}}, "backward": {"rev-vdW-DF2_zero_point_change_to_the_top_eV": 0.01, "rev-vdW-DF2_prefactor_over_the_top_at_300_°C_per_s": "1.9e+12", "log10_rate_constant_per_s": {"rev-vdW-DF2": [-8.0, -4.5, -2.0], "r²SCAN+rVV10": [-8.8, -5.1, -2.5], "optB88-vdW": [-8.2, -4.6, -2.1], "RPBE": [-9.0, -5.3, -2.6], "range": [1.0, 0.8, 0.6], "range_without_RPBE": [0.8, 0.6, 0.5]}}, "from_the_gas": {"about": "Of an ideal gas that is trapped at every collision, and then either leaves or takes this step, on 15 sites a nm².", "collisions_per_site_and_s_at_10_Pa": [8100.0, 7300.0, 6800.0], "log10_chance_per_collision": {"rev-vdW-DF2": [-18.7, -16.1, -14.3], "r²SCAN+rVV10": [-18.3, -15.8, -14.0], "optB88-vdW": [-19.0, -16.4, -14.5], "RPBE": [-28.2, -24.0, -20.9], "range": [9.9, 8.2, 6.9], "range_without_RPBE": [0.7, 0.6, 0.5]}}}, "in_rev-vdW-DF2": {"apart": {"SiF3CH3*": "no bond to the slab", "CH3*": "C to 1 Si and 1 Ta; H to 1 Ta", "SiF3*": "Si to 1 Ta"}, "along_the_path": {"before": {"eV_against_the_top_on_the_structures_mesh": -1.54, "parting_C1–Si5_Å": 1.83, "bonded": "no bond to the slab"}, "top": {"eV_against_the_top_on_the_structures_mesh": 0.0, "parting_C1–Si5_Å": 2.04, "bonded": "C to 1 Ta; Si to 1 Si and 1 Ta"}, "after": {"eV_against_the_top_on_the_structures_mesh": -1.27, "parting_C1–Si5_Å": 3.14, "bonded": "C to 1 Si and 1 Ta; H to 1 Ta; Si to 1 Ta"}}, "at_the_top": {"bonds_to_the_slab_Å": {"C1–Ta(s)": [2.65], "Si5–Ta(s)": [2.83], "Si5–Si(s)": [2.92]}, "own_bonds_Å": {"C1–H2": 1.09, "C1–H3": 1.1, "C1–H4": 1.1, "C1–Si5": 2.04, "Si5–F6": 1.63, "Si5–F7": 1.65, "Si5–F8": 1.62}, "bader_charge_e": -0.48, "bader_charges_e": {"C1": -0.66, "H2": 0.03, "H3": 0.01, "H4": 0.09, "Si5": 2.63, "F6": -0.86, "F7": -0.88, "F8": -0.85}, "work_function_eV": {"clean": 4.94, "with_it": 5.27}, "d_band_centre_of_the_bonded_atoms_when_clean_eV": 0.62, "largest_move_of_a_slab_atom_Å": 0.22, "wavenumbers_cm-1": "110i 47 61 69 108 167 225 227 288 324 351 419 445 605 711 729 760 837 1181 1368 1392 2915 2963 3055", "structure_Å": "C1 0.00 0.00 1.90; H2 -0.47 -0.93 2.23; H3 -0.68 0.59 1.27; H4 0.13 0.66 2.78; Si5 2.04 -0.16 1.95; F6 2.20 1.23 2.79; F7 3.66 -0.31 1.67; F8 1.92 -1.37 3.02; Ta(s) 0.83 -0.24 -0.61; Si(s) 2.34 -2.23 -0.09"}}, "notes": ["SiF3CH3* is taken as it lands from the gas, with no full bond from its Si to the slab. A form with one may be much lower, and may be the one in which it lands on another face."], "run_times": ["a search for a fragment's poses with the learned potential PET-MAD (95 atoms): 741 s on 16 vCPUs (AMD EPYC).", "a search for a step's saddles with the learned potential PET-MAD (95 atoms): 1,892 s on 16 vCPUs (Intel Xeon).", "rev-vdW-DF2 search for a saddle and its ends in our DFT code, with the learned potential PET-MAD choosing the steps, 2 runs (95 atoms): 979 to 1,028 s each on 16 vCPUs (AMD EPYC).", "rev-vdW-DF2 relaxation of a slab in our DFT code (87 atoms): 36 s on 16 vCPUs (AMD EPYC).", "rev-vdW-DF2 single point on a slab in our DFT code, with a search for lower electronic states, 3 runs (87 to 95 atoms): 24 to 332 s each on 16 vCPUs (AMD EPYC).", "r²SCAN+rVV10 single point on a slab in our DFT code, with a search for lower electronic states, 2 runs (87 to 95 atoms): 135 to 216 s each on 16 vCPUs (AMD EPYC).", "optB88-vdW single point on a slab in our DFT code, with a search for lower electronic states, 2 runs (87 to 95 atoms): 43 to 72 s each on 16 vCPUs (AMD EPYC).", "RPBE single point on a slab in our DFT code, with a search for lower electronic states, 2 runs (87 to 95 atoms): 48 to 95 s each on 16 vCPUs (AMD EPYC, Intel Xeon).", "searches for saddles and their ends with a learned potential, and not DFT (95 atoms): 17 s on one shared H100.", "rev-vdW-DF2 force constants of an adsorbate by finite differences in our DFT code, 2 runs (95 atoms): 433 to 515 s each on 16 vCPUs (AMD EPYC)."]}